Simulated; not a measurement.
{"fragment": "CH3NHCCH", "formula": "C3H5N", "face": "CoAl(110)", "about": "Part of a network of reactions for the thermal atomic layer deposition of CoAl on itself. The slab was cut from the crystal at rev-vdW-DF2's lattice (a = 2.839 Å), and is 6.2 Å thick, with its lowest 50% of atoms held and Al and Co outermost. It's the face that NiAl and RhAl have lowest in rev-vdW-DF2, and its surface energy is 5% above that of CoAl's own lowest, (210), at the middle of the film's range of chemical potentials. In rev-vdW-DF2's tests of this slab with Cl, CO and an adatom, a finer k-mesh than the energies' moved an energy of adsorption by up to 0.02 eV (0.8%), a wider cell (where the site was the same) by 0.006 eV (0.3%), and more held layers by 0.04 eV (1.9%), where the percentages are of those energies' mean size. The clean slab has no moment in rev-vdW-DF2, but r²SCAN+rVV10 has a magnetic state that is 41 meV an atom lower, which isn't used.", "method": "Plane-wave PAW DFT. rev-vdW-DF2 made the structures and vibrations, from starts that learned potentials proposed, and r²SCAN+rVV10, optB88-vdW and RPBE are single points on those structures. optB88-vdW is close kin to rev-vdW-DF2, so their agreement shows little, and RPBE has no dispersion, so it binds large fragments too weakly. A star marks what is adsorbed. Each fragment is alone in its cell on a clean face, where a film that grows is crowded and rough. Energies are electronic, with no zero-point energy unless they say so. The slab is Al32Co32, with its lowest 32 atoms held, in a cell of 0.91 nm² by 25 Å, with a dipole correction. Its k-mesh is 2×2 shifted for structures and 3×3 shifted for energies, which are extrapolated from a Gaussian smearing of 0.2 eV. Each energy had a search for lower electronic states. rev-vdW-DF2's also tested for a magnet, and the other methods have spin only where it found one. Free molecules and solids were relaxed in rev-vdW-DF2 too, in cells and meshes of their own, and each method has one cutoff for them and the slab. Atoms count as bonded within 1.22 times the sum of their covalent radii plus 0.1 Å, and hollows of different stacking aren't told apart. Wavenumbers are with the slab held still, so by the reduced mass the stretch of a bond to one of its atoms is too low, by up to about half where that atom is much the lighter.", "search": "The learned potential PET-MAD relaxed 112 starts, which were made by docking it at random sites. It then tried 64 changes to the lowest. Another learned potential relaxed 144 more starts. DFT relaxed 5 of the proposed structures.", "known_errors": ["Against 9 binding energies of H, O and small molecules on Ru, Rh and Ir, derived from measurements, the mean absolute error was 0.33 eV (29% of the mean size) in rev-vdW-DF2, 0.49 (43%) in r²SCAN+rVV10, 0.33 (29%) in optB88-vdW and 0.29 (25%) in RPBE. In rev-vdW-DF2, all of them were too strong. RPBE's error is mostly that of NH₃ and two alkanes, which it binds too weakly or not at all. In rev-vdW-DF2, 7 differences between them of over 0.2 eV (0.61 on average) were 25% off, and 100% had the right sign. So rev-vdW-DF2 missed our pass mark (0.2 eV and 25%, with differences under 50% off and 85% right in sign). Trends between faces are barely tested. No measured case had a halogen, a precursor or a large ligand, or was on Mo or a compound.", "A random 75 early fragments were searched again, about three times as hard and from another seed. In rev-vdW-DF2 that found a state over 0.1 eV lower (3% of a mean formation energy) in 6 of them, by at most 0.8 eV. The larger ones among them had had about 50 to 65 starts on PET-MAD, where later ones have 112."], "adsorption_energy_eV": {"reaction": "CH3NHCCH(g) → CH3NHCCH*", "rev-vdW-DF2": -3.31, "r²SCAN+rVV10": -3.71, "optB88-vdW": -3.18, "RPBE": -2.32, "range": "1.39 eV, 44% of their mean size (0.53 eV without RPBE)", "signs": "agree"}, "formation_energy_eV": {"reaction": "3 CH4(g) + NH3(g) → CH3NHCCH* + 5 H2(g)", "rev-vdW-DF2": 2.66, "r²SCAN+rVV10": 2.87, "optB88-vdW": 2.72, "RPBE": 3.97, "range": "1.31 eV, 43% of their mean size (0.21 eV without RPBE)", "signs": "agree"}, "desorption": {"about": "Whole, by detailed balance with an ideal gas, assuming that every collision sticks with no barrier, on 15 sites a nm². It may react sooner. The adsorbate's atoms vibrate harmonically on a rigid slab, with imaginary modes and those under 50 cm⁻¹ raised to that, which understates the entropy of what is loosely bound.", "°C": [200, 300, 400], "rev-vdW-DF2_zero_point_change_on_adsorbing_eV": 0.06, "free_energy_of_adsorption_at_10_Pa_eV": {"rev-vdW-DF2": [-1.93, -1.65, -1.37], "r²SCAN+rVV10": [-2.33, -2.04, -1.77], "optB88-vdW": [-1.79, -1.51, -1.24], "RPBE": [-0.93, -0.65, -0.38]}, "log10_rate_constant_per_s": {"rev-vdW-DF2": [-16.5, -10.5, -6.3], "r²SCAN+rVV10": [-20.7, -14.0, -9.3], "optB88-vdW": [-15.1, -9.3, -5.3], "RPBE": [-5.9, -1.8, 1.1], "range": [14.8, 12.2, 10.4], "range_without_RPBE": [5.6, 4.7, 4.0]}}, "in_rev-vdW-DF2": {"bonded": "C to 1 Al and 2 Co; C to 1 Al and 1 Co", "bonds_to_the_slab_Å": {"C1–Co(s)": [1.98, 2.11], "C1–Al(s)": [2.11], "C3–Co(s)": [1.91], "C3–Al(s)": [2.23]}, "own_bonds_Å": {"C1–H2": 1.1, "C1–C3": 1.39, "C3–N4": 1.36, "N4–H5": 1.02, "N4–C6": 1.46, "C6–H7": 1.1, "C6–H8": 1.1, "C6–H9": 1.1}, "bader_charge_e": -0.98, "bader_charges_e": {"C1": -0.7, "H2": 0.06, "C3": -0.05, "N4": -1.09, "H5": 0.38, "C6": 0.35, "H7": 0.03, "H8": 0.03, "H9": 0.02}, "work_function_eV": {"clean": 5.0, "with_it": 3.99}, "d_band_centre_of_the_bonded_atoms_when_clean_eV": -0.72, "largest_move_of_a_slab_atom_Å": 0.19, "wavenumbers_cm-1": "61 70 107 142 245 260 294 351 481 582 689 742 936 1039 1091 1105 1151 1391 1426 1441 1458 1492 2906 2945 2992 3047 3355", "poses_and_their_eV_above_it_on_the_structures_mesh": [["C to 1 Al and 2 Co; C to 1 Al and 1 Co", 0.0], ["C to 2 Al and 1 Co (×2)", 0.02], ["C to 1 Al and 2 Co (×2); N to 1 Al", 0.16]], "structure_Å": "C1 0.00 0.00 1.36; H2 0.60 -0.36 2.21; C3 -1.34 0.32 1.49; N4 -2.03 0.73 2.59; H5 -3.02 0.94 2.45; C6 -1.36 1.43 3.67; H7 -2.11 1.71 4.43; H8 -0.85 2.34 3.31; H9 -0.61 0.77 4.14; Al(s) 1.18 -0.99 -0.08; Co(s) 0.16 1.33 -0.09; Co(s) -1.34 -0.80 -0.06; Al(s) -2.34 1.50 -0.12"}, "run_times": ["a search for a fragment's poses with the learned potential PET-MAD (73 atoms): 397 s on 16 vCPUs (AMD EPYC).", "relaxations with a learned potential, and not DFT (73 atoms): 25 s on one shared H100.", "rev-vdW-DF2 relaxation of a slab, 6 runs (64 to 73 atoms): 17 to 169 s each on 16 vCPUs (AMD EPYC, Intel Xeon).", "rev-vdW-DF2 single point on a slab, with a search for lower electronic states, 4 runs (64 to 73 atoms): 11 to 340 s each on 16 vCPUs (AMD EPYC).", "r²SCAN+rVV10 single point on a slab, with a search for lower electronic states, 2 runs (64 to 73 atoms): 66 to 147 s each on 16 vCPUs (AMD EPYC, Intel Xeon).", "optB88-vdW single point on a slab, with a search for lower electronic states, 2 runs (64 to 73 atoms): 23 to 53 s each on 16 vCPUs (AMD EPYC, Intel Xeon).", "RPBE single point on a slab, with a search for lower electronic states, 2 runs (64 to 73 atoms): 17 to 18 s each on 16 vCPUs (AMD EPYC).", "rev-vdW-DF2 force constants of an adsorbate by finite differences in the DFT code, 2 runs (73 atoms): 328 to 613 s each on 16 vCPUs (AMD EPYC, Intel Xeon)."]}